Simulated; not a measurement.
{"formula": "SrCaZnIn", "space_group": "F-43m", "property": "surface energy and work function", "of": {"face": "(1 1 1)", "terminations": ["Zn, with Sr at 1.12 Å beneath it as cut", "Ca, with In at 1.12 Å beneath it as cut"]}, "method": {"name": "r²SCAN on a slab", "program": "dft", "known_error": "In our r²SCAN tests, work functions were 0.2 eV too low on average and up to 0.7 (37 faces of 16 crystals), and five elements' mean surface energies within 21% of measurement; compounds' are untested."}, "notes": ["The surface stress is rough: in our test on one face of a metal, it went from 0.8 to 1.9 N/m with the mesh and the thickness.", "The slab's two sides differ, so its energy and stress are their means, and any pair of numbers is in the order of the terminations.", "The slab is bare and stoichiometric. A learned potential (PET-OMat) chose its cut and starting positions, from which r²SCAN relaxed it, with its middle held. A reconstruction may have been missed, and no other thickness was tried."], "values": {"mean_surface_energy_J_per_m2": 0.65, "work_function_eV": [2.94, 2.74], "mean_tensile_surface_stress_averaged_over_directions_N_per_m": 0.3, "outer_atoms_move_out_from_slab_middle_A": [{"Zn": -0.66}, {"Ca": -0.12}]}, "structure": {"cell": {"a": 7.751}, "sites": [["Sr", "4a", 0, 0, 0], ["Ca", "4b", 0.5, 0.5, 0.5], ["Zn", "4c", 0.25, 0.25, 0.25], ["In", "4d", 0.75, 0.75, 0.75]], "relaxed_in": "r²SCAN", "starting_structure": "a calculated one from the Alexandria database", "slab": {"atoms": 12, "thickness_A": 13.4, "surface_cell": {"a": 5.48, "b": 5.48, "gamma": 120.0}}}, "ground_state": {"method": "r²SCAN", "program": "dft", "energy_above_hull_meV_per_atom": 57, "magnetic_order": "none"}, "notes_on_the_results": {"notes": ["The cut breaks 11.5 Ca–Zn (3.36 Å), 11.5 Sr–Ca (3.88 Å), 3.8 Ca–In (3.36 Å), 3.8 Sr–In (3.36 Å) and 3.8 Sr–Zn (3.36 Å) bonds per nm², for the two new faces together.", "Another cut of this face gives 0.61 J/m², as the mean of its two sides."]}, "run_times": {"this_property": ["The learned potential PET-OMat, first guess at the structure, which DFT may not use (4 atoms): 7 s on 4 vCPUs (Intel Xeon).", "The learned potential PET-OMat, screening and relaxations of candidate slabs, 3 runs (at most 112 atoms): from 29 s (1 face) to 3.0 min (9 faces) on 16 vCPUs (AMD EPYC), summing to 4.0 min.", "r²SCAN relaxation in a fixed cell, 6 runs (cell with vacuum): from 14 s (12 atoms, 49 k-points, 5 steps) to 10 min (32 atoms, 28 k-points, 20 steps) on 16 vCPUs (Intel Xeon), summing to 15 min.", "r²SCAN single point, 5 runs: from 22 s (16 atoms, 100 k-points, cell with vacuum) to 69 s (32 atoms, 50 k-points, cell with vacuum) on 16 vCPUs, summing to 3.9 min.", "r²SCAN single point, 6 runs: from 47 s (12 atoms, 100 k-points, cell with vacuum) to 2.0 min (4 atoms, 1,680 k-points) on 4 vCPUs (Intel Xeon), summing to 7.6 min.", "Together these used 6.6 vCPU-hours.", "These runs were for 6 cuts of its faces together."]}}